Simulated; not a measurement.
{"reaction": "Ir(triaz)3 → Ir(triaz)2 + triaz", "what": "Loss of triaz from tris(1,3-diisopropyltriazenido)iridium as a radical, in the gas", "ligands": {"triaz": "1,3-diisopropyltriazenido"}, "about": "Each species is calculated as one uncharged molecule in vacuum, in its lowest form found, whatever its form in a real solid, liquid or vapour. Molecules are chosen to fill series, and some have never been made.", "series": ["Loss of triaz from M(triaz)3 as a radical, in the gas", "Loss of X from IrX3 as a radical, in the gas"], "method": {"program": "The DFT code, in Gaussian basis sets, with all electrons and scalar relativity (X2C).", "structures": "Shapes, conformers and spins were searched with the learned potential OrbMol-v2. The lowest few of each spin were then relaxed in PBE0-D3(BJ), which also gave the harmonic vibrations. That used x2c-TZVPPall on C and H, and the energies' basis on other atoms.", "energies": "Single points on those structures, each with a search for lower electronic states, in x2c-TZVPPall (quadruple zeta from K on) with added diffuse functions, and with no counterpoise correction. Open shells are unrestricted, and so is a singlet where that lowers it. Each species has the spin that is lowest in ωB97M-V, which is the main method. ωB97M(2) is a double hybrid. Its second-order term can fail badly for a partly filled d shell, above all in the first row.", "thermal_terms": "An ideal gas at 1 bar, of rigid rotors with PBE0-D3(BJ)'s unscaled harmonic vibrations. The entropy of modes under about 100 cm⁻¹ is damped by Grimme's formula. Only one conformer counts, so entropies and free energies of floppy molecules are rough. All the methods share these terms, and the spin–orbit shift.", "charges_and_bond_orders": "Intrinsic charges and spin populations come from the DFT code's own form of intrinsic atomic orbitals, and bond orders are Wiberg–Mayer indices in similar orbitals.", "spin_orbit_coupling": "Its shift is that of self-consistent two-component PBE0, in a triple-zeta basis with spin–orbit core potentials on heavy atoms. A light degenerate radical has its first-order lowering instead, and a free F, Cl or Br atom has its hydride's shift plus that lowering (an atom's from the DFT code's built-in PBE atom)."}, "check_against_measurements": "This reaction counts as unchecked, as the check had too few cases like it. On 30 measured transition metals' bond enthalpies (nearly all to F, Cl or methyl, and none of them to Zr or Hf), ωB97M-V is off by a mean of 18 kJ/mol (4.8%), and passes the marks that were set beforehand.", "check_of_the_search": "Of 139 random reactions that were searched again, with 2.5 times the effort and other random starts, 0 of 263 species and 2 of 32 saddles came out over 4 kJ/mol lower. The largest fall in a barrier was 41 kJ/mol (13%). The reaction enthalpies moved by a mean of 0.1 kJ/mol (0.04%). That leaves out 1 whose repeat hadn't ended.", "products_less_reactants": {"enthalpy_at_298_K_kJ_per_mol": {"ωB97M-V": 304.7, "PBE0-D3(BJ)": 281.9, "r²SCAN-D4": 268.2, "ωB97M(2)": 318.9}, "agreement": "The 4 values agree on its sign. They span 51 kJ/mol, or 17% of ωB97M-V's.", "its_parts_kJ_per_mol": {"ωB97M-V electronic energy": 320.9, "spin–orbit shift": -4.4, "PBE0-D3(BJ) zero-point energy": -14.3, "heating to 298 K": 2.7}, "PBE0-D3(BJ)_entropy_at_298_K_J_per_mol_K": 245, "ωB97M-V_Gibbs_energy_at_1_bar_kJ_per_mol": {"298 K": 232, "500 K": 181, "700 K": 130}, "D3(BJ)_dispersion's_part_of_PBE0's_value_kJ_per_mol": 69.8}, "the_broken_bond_in_PBE0-D3(BJ)": {"ligand": "triaz", "binds": "by 2 of its 2 possible donor atoms", "distances_Å": {"Ir–N": [2.04, 2.061]}, "sum_of_those_bonds'_orders": 1.01, "ligand's_intrinsic_charge_e": -0.33, "ligand's_Bader_charge_e": -0.45, "electronic_energy_to_part_the_unrelaxed_fragments_kJ_per_mol": 543, "their_relaxation_afterwards_kJ_per_mol": {"the rest": -196, "the ligand": -49}}, "ceilings_on_the_rate": {"method": "A rough ceiling, as no path was searched: the equilibrium constant, times the rate at which the two products would rejoin if every collision of hard spheres 5 Å across did so, and at most kT/h. A barrier to rejoining, a change of spin or the need to line up makes the real rate lower, perhaps by powers of ten. It's the forward rate alone, in the high-pressure limit, so a small molecule at a reactor's pressure can be far slower, and a surface far faster. The rates aren't checked against measurements, and an error of 10 kJ/mol changes one 8-fold at 300 °C. The methods share their entropies, whose error can be tenfold too, and isn't in the spread.", "200 °C": {"log10_of_the_rate_per_s": {"ωB97M-V": -11.1, "PBE0-D3(BJ)": -8.6, "r²SCAN-D4": -7.1, "ωB97M(2)": -12.7}, "spread_across_methods_in_powers_of_ten": 5.6, "in_ωB97M-V": {"set_by": "the products' parting", "ΔH_kJ_per_mol": 303, "log10_of_the_prefactor_of_exp(−ΔH/RT)_per_s": 22.4}}, "300 °C": {"log10_of_the_rate_per_s": {"ωB97M-V": -5.2, "PBE0-D3(BJ)": -3.1, "r²SCAN-D4": -1.9, "ωB97M(2)": -6.5}, "spread_across_methods_in_powers_of_ten": 4.6, "in_ωB97M-V": {"set_by": "the products' parting", "ΔH_kJ_per_mol": 302, "log10_of_the_prefactor_of_exp(−ΔH/RT)_per_s": 22.3}}, "400 °C": {"log10_of_the_rate_per_s": {"ωB97M-V": -1.1, "PBE0-D3(BJ)": 0.7, "r²SCAN-D4": 1.7, "ωB97M(2)": -2.2}, "spread_across_methods_in_powers_of_ten": 3.9, "in_ωB97M-V": {"set_by": "the products' parting", "ΔH_kJ_per_mol": 301, "log10_of_the_prefactor_of_exp(−ΔH/RT)_per_s": 22.3}}}, "species": [{"species": "Ir(triaz)3", "name": "tris(1,3-diisopropyltriazenido)iridium", "formula": "C18H42IrN9", "spin": "singlet", "spins_tried": ["singlet", "triplet", "quintet"], "starts_relaxed": {"by the learned potential": 78, "by DFT, until clearly higher": 4}, "in_PBE0-D3(BJ)": {"bonds_to_the_centre": [{"ligand": "triaz", "count": 2, "binds": "by 2 of its 2 possible donor atoms", "distances_Å": {"Ir–N": [2.031, 2.064]}, "sum_of_those_bonds'_orders": 1.02, "ligand's_intrinsic_charge_e": -0.32}, {"ligand": "triaz", "count": 1, "binds": "by 2 of its 2 possible donor atoms", "distances_Å": {"Ir–N": [2.038, 2.041]}, "sum_of_those_bonds'_orders": 1.04, "ligand's_intrinsic_charge_e": -0.31}], "angles_degrees": {"N–Ir–N": [60, 89, 90, 92, 104, 105, 106, 107, 109, 160, 161, 162]}, "centre's_charge_e": {"intrinsic": 0.95, "Bader": 1.33}, "dipole_moment_D": 0.37, "highest_filled_level_eV": -5.33, "orbital_gap_eV": 4.93, "zero_point_energy_kJ_per_mol": 1623.0, "entropy_at_298_K_J_per_mol_K": 862, "strongest_harmonic_infrared_bands_[cm⁻¹,km/mol]": [[1203, 200], [1416, 562], [1426, 252], [3048, 180], [3135, 256]], "atoms_Å": "Ir 0.000 0.000 0.000; C -1.187 0.667 3.415; C -1.756 -0.596 2.809; C -1.397 -1.823 3.634; N -1.284 -0.726 1.443; N -1.885 -1.593 0.701; N -1.279 -1.518 -0.432; C -1.762 -2.265 -1.574; C -0.745 -3.316 -1.992; C -3.131 -2.871 -1.335; H -1.423 1.540 2.806; H -0.102 0.592 3.487; H -1.588 0.819 4.418; H -2.850 -0.514 2.770; H -1.798 -2.726 3.174; H -0.312 -1.927 3.710; H -1.803 -1.739 4.645; H -1.841 -1.539 -2.391; H -1.025 -3.754 -2.953; H -0.702 -4.115 -1.249; H 0.249 -2.881 -2.085; H -3.100 -3.599 -0.523; H -3.463 -3.378 -2.242; H -3.865 -2.109 -1.071; C 0.460 -0.142 -3.849; C 1.464 0.520 -2.914; C 1.319 2.031 -2.945; N 1.310 0.029 -1.564; N 2.102 -0.905 -1.154; N 1.600 -1.261 -0.022; C 2.301 -2.224 0.794; C 2.687 -1.598 2.125; C 1.447 -3.464 1.002; H -0.559 0.099 -3.537; H 0.595 0.214 -4.872; H 0.577 -1.225 -3.841; H 2.476 0.237 -3.224; H 2.105 2.520 -2.373; H 1.362 2.396 -3.972; H 0.360 2.326 -2.515; H 3.207 -2.491 0.239; H 1.793 -1.235 2.637; H 3.365 -0.756 1.984; H 3.176 -2.332 2.768; H 1.242 -3.959 0.054; H 1.956 -4.171 1.660; H 0.493 -3.193 1.459; C -2.728 1.687 -2.021; C -2.455 2.136 -0.595; C -3.544 1.646 0.349; N -1.155 1.673 -0.169; N -0.318 2.528 0.309; N 0.723 1.831 0.612; C 1.856 2.530 1.182; C 1.948 2.313 2.685; C 3.142 2.108 0.493; H -3.714 2.022 -2.346; H -2.704 0.597 -2.080; H -1.983 2.085 -2.710; H -2.411 3.229 -0.557; H -3.355 1.984 1.368; H -4.518 2.025 0.035; H -3.584 0.555 0.353; H 1.672 3.593 0.993; H 2.087 1.255 2.911; H 1.042 2.658 3.184; H 2.799 2.862 3.094; H 3.125 2.352 -0.567; H 3.996 2.610 0.951; H 3.288 1.031 0.584"}}, {"species": "Ir(triaz)2", "name": "bis(1,3-diisopropyltriazenido)iridium", "formula": "C12H28IrN6", "spin": "doublet", "⟨S²⟩_in_ωB97M-V": 0.754, "spins_tried": ["doublet", "quartet"], "starts_relaxed": {"by the learned potential": 78, "by DFT, until clearly higher": 4}, "in_PBE0-D3(BJ)": {"bonds_to_the_centre": [{"ligand": "triaz", "count": 2, "binds": "by 2 of its 2 possible donor atoms", "distances_Å": {"Ir–N": [2.006, 2.006]}, "sum_of_those_bonds'_orders": 1.22, "ligand's_intrinsic_charge_e": -0.27}], "angles_degrees": {"N–Ir–N": [61, 119, 179]}, "centre's_charge_e": {"intrinsic": 0.53, "Bader": 0.88}, "centre's_intrinsic_spin_population": 0.76, "dipole_moment_D": 0.0, "highest_filled_level_eV": -5.38, "orbital_gap_eV": 3.26, "zero_point_energy_kJ_per_mol": 1079.5, "entropy_at_298_K_J_per_mol_K": 668, "strongest_harmonic_infrared_bands_[cm⁻¹,km/mol]": [[1207, 167], [1346, 211], [1379, 435], [3053, 136], [3136, 202]], "atoms_Å": "Ir 0.000 0.000 0.000; C -2.178 0.364 -3.220; C -0.884 -0.434 -3.156; C -1.129 -1.930 -3.139; N -0.105 -0.032 -2.003; N 0.933 0.705 -2.248; N 1.378 0.994 -1.066; C 2.620 1.739 -1.020; C 2.485 2.947 -0.113; C 3.765 0.828 -0.605; H -1.966 1.431 -3.304; H -2.770 0.210 -2.316; H -2.775 0.059 -4.081; H -0.270 -0.181 -4.026; H -0.187 -2.478 -3.091; H -1.732 -2.215 -2.276; H -1.665 -2.236 -4.039; H 2.794 2.080 -2.045; H 3.403 3.538 -0.130; H 2.303 2.640 0.917; H 1.657 3.581 -0.430; H 3.574 0.392 0.377; H 4.702 1.386 -0.558; H 3.882 0.011 -1.317; C -3.561 -1.472 0.127; C -2.444 -1.980 1.018; C -1.930 -3.344 0.582; N -1.355 -1.025 1.066; N -0.932 -0.705 2.248; N 0.082 0.062 2.003; C 0.710 0.672 3.157; C 2.211 0.453 3.127; C 0.342 2.145 3.240; H -3.222 -1.380 -0.905; H -4.403 -2.166 0.143; H -3.909 -0.493 0.459; H -2.812 -2.054 2.046; H -1.181 -3.712 1.284; H -2.748 -4.065 0.534; H -1.465 -3.283 -0.403; H 0.291 0.154 4.026; H 2.658 0.950 2.266; H 2.447 -0.610 3.065; H 2.672 0.861 4.028; H -0.738 2.265 3.334; H 0.821 2.613 4.102; H 0.661 2.673 2.340"}}, {"species": "triaz", "name": "the neutral radical of the 1,3-diisopropyltriazenido ligand", "formula": "C6H14N3", "smiles": "CC(C)[N]N=NC(C)C", "spin": "doublet", "⟨S²⟩_in_ωB97M-V": 0.764}], "run_times": ["search over shapes, conformers and spins, with the learned potential OrbMol-v2, 3 runs (23 to 70 atoms): 96 to 4,223 s each on 4 vCPUs (AMD EPYC).", "PBE0-D3(BJ) relaxations and vibrations, in the DFT code (70 atoms): 220 s on one H200.", "single points in four functionals, with PBE0's charges and bond orders, in the DFT code (70 atoms): 87 s on one H200.", "PBE0-D3(BJ) relaxations and vibrations, in the DFT code (47 atoms): 2,203 s on 32 vCPUs (AMD EPYC).", "single points in four functionals, with PBE0's charges and bond orders, in the DFT code (47 atoms): 401 s on 32 vCPUs (AMD EPYC).", "PBE0-D3(BJ) relaxations and vibrations, in the DFT code (23 atoms): 204 s on 8 vCPUs (AMD EPYC).", "single points in four functionals, with PBE0's charges and bond orders, in the DFT code (23 atoms): 75 s on 8 vCPUs (AMD EPYC).", "PBE0 single points without and with spin–orbit coupling, in the DFT code (70 atoms): 119 s on 32 vCPUs (AMD EPYC).", "PBE0 single points without and with spin–orbit coupling, in the DFT code (47 atoms): 423 s on 16 vCPUs (AMD EPYC).", "PBE0 single points without and with spin–orbit coupling, in the DFT code (23 atoms): 44 s on 8 vCPUs (AMD EPYC).", "PBE0-D3(BJ) single points of the two unrelaxed fragments, in the DFT code (47 atoms): 64 s on 32 vCPUs (AMD EPYC)."]}